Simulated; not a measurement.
{"formula": "Ta5W3", "space_group": "P4/mmm", "property": "relaxed structure and formation energy", "method": {"name": "r²SCAN", "program": "dft", "known_error": "On alloys and other crystals with few anions or none in our tests, it missed measured formation enthalpies by 0.05 eV per atom and volumes by 1.5% on average. Its competing phases and elements may have used one too. Put on one zero, their energies agreed within 0.13 meV per atom in nine of ten, but about one magnetic run in fifty ended in another state."}, "notes": ["A learned potential took the relaxation's first steps, and DFT finished it. No distortion of lower symmetry was looked for, except any that an order of spins or orbitals brings, so the crystal may be unstable against one.", "The values with spin–orbit coupling rest on a further run, with no atom moved. All the others leave it out.", "The hull is built from a list of measured and predicted phases of these elements, in the same method. Most of those were relaxed by a learned potential and then loosely by DFT, which in a few left the potential's cell as it was.", "In our tests the cohesive energies of 22 transition metals missed by 0.4 eV per atom on average, and a compound carries its elements' errors in proportion.", "The states at the Fermi level are averaged over about 0.1 eV.", "A label such as Ta1 counts that element's sites, in the structure's order.", "The formation energy is relative to bcc Ta and bcc W.", "Our list of phases has no other structure of this formula, so none was compared."], "structure": {"cell": {"a": 3.244, "c": 13.003}, "sites": [["Ta", "1a", 0, 0, 0], ["Ta", "2g", 0, 0, 0.244], ["Ta", "2h", 0.5, 0.5, 0.3788], ["W", "1b", 0, 0, 0.5], ["W", "2h", 0.5, 0.5, 0.1248]], "relaxed_in": "r²SCAN", "before_relaxation": {"source": "a calculated one from the Open Quantum Materials Database", "space_group": "P4/mmm", "cell": {"a": 3.254, "c": 13.082}, "sites": [["Ta", "1a", 0, 0, 0], ["Ta", "2g", 0, 0, 0.2446], ["Ta", "2h", 0.5, 0.5, 0.3785], ["W", "1b", 0, 0, 0.5], ["W", "2h", 0.5, 0.5, 0.1248]]}}, "values": {"formation_energy_eV_per_atom": -0.084, "energy_above_hull_meV_per_atom": 2, "cohesive_energy_eV_per_atom": 8.04, "band_gap_eV": 0.0, "states_at_fermi_level_per_eV_per_atom": 0.86, "unenhanced_sommerfeld_coefficient_mJ_per_K2_per_mol_of_atoms": 2.03, "density_g_per_cm3": 17.67, "volume_Å3_per_atom": 17.11, "magnetic_order": "none", "formation_energy_with_spin_orbit_eV_per_atom": -0.081, "band_gap_with_spin_orbit_eV": 0.0, "states_at_fermi_level_with_spin_orbit_per_eV_per_atom": 0.87, "dimensions_of_bonding": 3, "is_polar": false, "nearest_neighbours_Å": {"Ta–W": 2.77}, "neighbours": {"Ta1": "8 W at 2.81 Å and 6 Ta (2 at 3.17 and 4 at 3.24 Å)", "Ta2": "5 W (4 at 2.77 and 1 at 3.33 Å) and 9 Ta (4 at 2.89, 1 at 3.17 and 4 at 3.24 Å)", "Ta3": "5 W (4 at 2.78 and 1 at 3.30 Å) and 9 Ta (4 at 2.89, 1 at 3.15 and 4 at 3.24 Å)", "W1": "10 Ta (8 at 2.78 and 2 at 3.33 Å) and 4 W at 3.24 Å", "W2": "9 Ta (4 at 2.77, 4 at 2.81 and 1 at 3.30 Å) and 5 W (4 at 3.24 and 1 at 3.25 Å)"}, "lowest_mixture_of_other_formulas": [{"formula": "Ta2W", "space_group": "I4/mmm", "share_of_atoms": 0.75, "formation_energy_eV_per_atom": -0.079, "structure_is_from": "Alexandria"}, {"formula": "TaW", "space_group": "Imma", "share_of_atoms": 0.25, "formation_energy_eV_per_atom": -0.107, "structure_is_from": "OQMD"}], "energy_above_that_mixture_meV_per_atom": 2}, "notes_on_the_results": {"notes": ["The relaxed crystal is itself among the listed phases, one from OQMD.", "No lower state came from starting with parallel or opposed spins."]}, "run_times": {"relaxation_and_ground_state": ["The learned potential PET-MAD, first guess at the structure, which DFT may not use (8 atoms): 9 s on 4 vCPUs (Intel Xeon).", "r²SCAN single point, 11 runs: from 5 s (8 atoms, 64 k-points, spin-polarised) to 63 s (16 atoms, 128 k-points, spin-polarised, light settings) on 4 vCPUs, summing to 4.8 min.", "r²SCAN relaxation, 2 runs (8 atoms): 12 s (256 k-points, 6 steps) and 13 s (676 k-points, 4 steps) on 4 vCPUs.", "r²SCAN single point with band energies (8 atoms, 324 k-points, bands at 175 k-points): 9 s on 4 vCPUs (AMD EPYC 9R45).", "r²SCAN single point with density of states (8 atoms, 243 k-points, 1,944-point k-mesh for the density of states): 8 s on 4 vCPUs (AMD EPYC 9R45).", "r²SCAN+SOC single point with density of states (8 atoms, 243 k-points, 1,944-point k-mesh for the density of states): 3 s on one H100 GPU.", "Together these used 22 vCPU-minutes and 3 s of an H100."]}}